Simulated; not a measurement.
{"formula": "Y2CoPt4Ga3", "space_group": "P-4m2", "property": "Bader charges", "method": {"name": "r²SCAN, with Bader's analysis of the density", "program": "our DFT code", "known_error": "In our tests on over 100 crystals, our DFT code's and VASP's mean charges of an element differed by 0.01 e in the median, and by about 0.3 e at most, in perchlorates, where our DFT code's match a calculation with all the electrons."}, "notes": ["Sites are numbered by element in the order of the structure's list, and are given only where an element's atoms differ by 0.05 e or more.", "A Bader charge is not an oxidation state: in a salt it's usually smaller, and in an alloy it also counts how the atoms share the space.", "Our own script averages the atoms' charges, and gives any maximum of the density on a bond between two like atoms of a non-metal or metalloid to those atoms.", "Electrons between the atoms, as in an electride, count as an atom's unless the density has a maximum there.", "The values leave out spin–orbit coupling.", "The remaining notes are on the crystal's structure and ground state.", "r²SCAN puts the magnetic metals Cr, Fe and Co too low in energy beside many of their compounds, so one that has been made can seem unstable, most of all where that element is among its competing phases.", "r²SCAN can give a metal moments that are too large, or that the real one lacks, and can choose the wrong order."], "caution": "The crystal's structure or ground state is in some doubt; see the notes after the results.", "values": {"mean_charges_e": {"Y": 1.85, "Co": 0.3, "Pt": -1.32, "Ga": 0.42}, "charges_of_unlike_sites_e": {"Pt1": -0.96, "Pt2": -0.97, "Pt3": -1.67}, "mean_basin_volumes_Å3": {"Y": 15.3, "Co": 13.1, "Pt": 23.7, "Ga": 13.7}}, "structure": {"cell": {"a": 4.077, "c": 10.806}, "sites": [["Y", "2g", 0, 0.5, 0.2446], ["Co", "1a", 0, 0, 0], ["Pt", "1c", 0.5, 0.5, 0.5], ["Pt", "1d", 0, 0, 0.5], ["Pt", "2g", 0, 0.5, 0.8619], ["Ga", "1b", 0.5, 0.5, 0], ["Ga", "2g", 0, 0.5, 0.6358]], "relaxed_in": "r²SCAN", "starting_structure": "a calculated one from the Alexandria database"}, "ground_state": {"method": "r²SCAN", "program": "our DFT code", "energy_above_hull_meV_per_atom": 72, "magnetic_order": "antiferromagnetic", "kind_of_order_is_decided_in_this_method": false}, "notes_on_the_results": {"notes": ["The remaining notes are on the crystal's structure and ground state.", "The magnetic order is undecided, since the lowest states are too close to rank with confidence."]}, "run_times": {"this_property": ["Our DFT code, r²SCAN single point with Bader charges (20 atoms, 288 k-points, spin-polarised): 4.7 min on 16 vCPUs (Intel Xeon)."]}}